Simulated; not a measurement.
{"formula": "Ag7TaS6", "space_group": "Pc", "property": "self-trapping of a carrier as a small polaron", "of": {"carrier": "electron"}, "method": {"name": "r²SCAN supercell at one k-point, searched from several distortions in PBEsol, with the carrier's self-interaction avoided by taking its energy from an orbital of the distorted, neutral cell and its forces from a run with a twentieth of it", "program": "VASP 6.6.1, with our DFT code for the permittivities", "known_error": "In 34 cases in oxides and halides, of which only three were free holes, it agreed with measurement on whether a carrier traps itself."}, "notes": ["Only a few of the crystal's bonds and sites were distorted, so a trap elsewhere isn't ruled out.", "The values leave out spin–orbit coupling.", "The remaining notes are on the crystal's structure and ground state.", "r²SCAN puts Cu's and Ag's filled d levels too high, so such a compound's gap is typically 0.6 to 1.1 eV too narrow, and can close."], "caution": "The crystal's structure or ground state is in some doubt; see the notes after the results.", "structure": {"cell": {"a": 7.75, "b": 7.264, "c": 13.249, "beta": 126.58}, "sites": [["Ag", "2a", 0, 0.0147, 0], ["Ag", "2a", 0.0302, 0.4277, 0.9606], ["Ag", "2a", 0.2802, 0.4695, 0.7588], ["Ag", "2a", 0.4436, 0.1406, 0.9361], ["Ag", "2a", 0.6183, 0.2134, 0.7972], ["Ag", "2a", 0.8293, 0.344, 0.5662], ["Ag", "2a", 0.9599, 0.0347, 0.1987], ["Ta", "2a", 0.5727, 0.2479, 0.2615], ["S", "2a", 0.4624, 0.2341, 0.3892], ["S", "2a", 0.4212, 0.0115, 0.1198], ["S", "2a", 0.443, 0.4931, 0.6381], ["S", "2a", 0.8188, 0.273, 0.0325], ["S", "2a", 0.9391, 0.2471, 0.3629], ["S", "2a", 1.0669, 0.2691, 0.7964]], "relaxed_in": "r²SCAN", "starting_structure": "a measured one from the Crystallography Open Database"}, "values": {"trapping_energy_eV": 0.0}, "ground_state": {"method": "r²SCAN", "program": "our DFT code", "energy_above_hull_meV_per_atom": 8, "magnetic_order": "none"}, "notes_on_the_results": {"notes": ["The supercell has 56 atoms, and its images lie 10.6 Å apart. In that cell, at one mean-value k-point, away from Γ, VASP relaxed four starting distortions with PBEsol, in which none bound the electron, and then the likeliest of them with r²SCAN. In r²SCAN, at that k-point, the undistorted cell's lowest empty orbital is 55% on Ag, 37% on S and 7% on Ta, counting only what lies within spheres about the atoms, which would miss much of it if it is s-like.", "No self-trapped electron was found. From the likeliest starting structure it spread too far to count as localised in both functionals, even when the forces that it exerts on the atoms were artificially increased. So the trapping energy is given as 0. A large polaron, wider than the cell, isn't ruled out.", "A starting distortion around a single atom was calculated for Ta and Ag, and for no other element. A lower state may have been missed, since the starting structures covered three of the seven sites of Ag.", "The remaining notes are on the crystal's structure and ground state.", "The crystal's relaxation moved far from the starting structure.", "Learned potentials relaxed some other structures of this formula and put them higher, and DFT didn't calculate them, so one may still be lower."]}, "run_times": {"this_property": ["Our DFT code, r²SCAN single point (28 atoms, 18 k-points): 32 s on 4 vCPUs (AMD EPYC).", "Our DFT code, r²SCAN DFPT Γ-point phonons, permittivity and Born charges with their ground state (28 atoms, 36 k-points, further k-points of its own for the field's response): 8.7 min on 16 vCPUs (AMD EPYC).", "Our DFT code, r²SCAN DFPT Γ-point phonons with their ground state (28 atoms, 150 k-points): 22 min on 16 vCPUs (AMD EPYC).", "pydefect, finite-size charge corrections: 4 s on 4 vCPUs (AMD EPYC)."]}}